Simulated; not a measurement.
{"formula": "Ca2Fe2O5", "space_group": "Pnma", "property": "the elastic constants, and the bulk, shear and Young's moduli", "method": {"name": "small strains, starting from the crystal as relaxed in PBE+U (U = 3.5 eV on Fe)", "program": "our DFT code", "run_in": "PBE+U", "as_run": ["Our DFT code strained the relaxed crystal, in PBE+U."], "in_general": "The cell is strained slightly along each independent direction, its atoms are relaxed, and the elastic constants are read from the stresses, in the ground state's own method and magnetic order. The moduli are Hill's means for a dense polycrystal at 0 K. They say how a perfect crystal gives at first, and nothing of when it yields or breaks. Our DFT code, VASP or ABINIT gives the forces and stresses, and our own scripts fit the constants to them. Outside our DFT code they also relax the atoms, and they correct VASP's stress for its cutoff."}, "notes": ["Our DFT code strained the relaxed crystal, in PBE+U."], "structure": {"cell": {"a": 5.523, "b": 14.809, "c": 5.629}, "sites": [["Ca", "8d", 0.0353, 0.1095, 0.4803], ["Fe", "4a", 0, 0, 0], ["Fe", "4c", 0.0539, 0.25, 0.9376], ["O", "4c", 0.3976, 0.25, 0.8703], ["O", "8d", 0.0328, 0.6411, 0.9197], ["O", "8d", 0.2205, 0.5191, 0.2795]], "relaxed_in": "PBE+U (U = 3.5 eV on Fe)", "starting_structure": "a measured one from the Crystallography Open Database"}, "values": {"bulk_modulus_in_GPa": 122, "shear_modulus_in_GPa": 53, "Young's_modulus_in_GPa": 139}, "notes_on_the_results": {"notes": ["Elastic constants in GPa (atoms relaxed under strains of about 1%, x along a and y in the plane of a and b): C₁₁ = 191, C₁₂ = 85.8, C₁₃ = 85.3, C₂₂ = 181, C₂₃ = 90.7, C₃₃ = 198, C₄₄ = 61.3, C₅₅ = 44.0, C₆₆ = 58.5.", "A polycrystal, by Hill's mean: bulk modulus 122 GPa, shear modulus 53.0 GPa, Young's modulus 139 GPa, Poisson's ratio 0.31."]}, "run_times": {"this_calculation": ["Our DFT code, PBE+U relaxation in a fixed cell for the elastic constants, 7 runs (36 atoms, 50 k-points, spin-polarised): from 89 s (3 steps) to 5.8 min (6 steps) on 16 vCPUs, summing to 21 min."]}}